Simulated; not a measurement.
{"formula": "YRh3Si7", "space_group": "R-3c", "property": "orbital make-up of the electronic states", "method": {"name": "r²SCAN, with Löwdin's projections of the states", "program": "our DFT code", "known_error": "In our tests on 61 crystals, our DFT code and VASP agreed within 0.05 eV on a centre and 1 point on a share nine times in ten, but another choice of orbitals often changes a share by 10 to 60% of itself, and typically moves a centre by 0.1 eV, or by 0.3 for an early metal's d and 0.7 for a metal's p."}, "notes": ["Our DFT code projects the states on free atoms' orbitals, made orthogonal by Löwdin's method, and our own script averages over energy, so counts and shares are approximate.", "A shell's centre is the mean energy of the middle 80% of its filled states, over all its element's atoms, and its marks are the means around their 10% and 90% points. Its count includes its share of the bonds, so a formally empty shell has one too.", "Energies are from the Fermi level, and states are counted down to −12 eV, or −17 for Y 4d and Si 3p. A shell may have gaps between its marks, so its centre is a mean and needn't be a level. Weight in a distant band can pull a mark far out, and the centre too.", "Densities of states are of both spins, and are converged to about 5%, except beside narrow peaks and in dips. Those at the Fermi level are averaged over about 0.1 eV, so beside a steep edge they take in its tail.", "The rest of the states lies in shells that aren't named, such as most elements' outer s, or in no orbital, as between the atoms. Most metals' empty p shells aren't projected on, so their neighbours' counts and shares take in part of that weight.", "The d shell of Y is wide enough to take in part of the neighbours' states, so its weight in the filled states and at the Fermi level can be too high."], "values": {"filled_shells": {"Y 4d": {"electrons_per_atom": 2.2, "centre_eV": -4.02, "lower_mark_eV": -9.3, "upper_mark_eV": -1.4}, "Rh 4d": {"electrons_per_atom": 8.3, "centre_eV": -4.32, "lower_mark_eV": -6.8, "upper_mark_eV": -2.4}, "Si 3p": {"electrons_per_atom": 2.7, "centre_eV": -5.05, "lower_mark_eV": -10.1, "upper_mark_eV": -1.7}}, "states_at_the_fermi_level_per_eV_per_atom": 0.12, "mean_states_per_eV_per_atom_in_ranges_from_the_fermi_level": {"−1.5 to 0 eV": 0.19, "−0.3 to 0 eV": 0.062, "0 to 0.3 eV": 0.2, "0 to 1.5 eV": 0.4}, "shares_at_the_fermi_level_percent": {"Si 3p": 44, "Rh 4d": 25, "Y 4d": 7, "the rest": 25}, "states_at_the_fermi_level_per_eV_per_atom_of_its_element": {"Y 4d": 0.089, "Rh 4d": 0.11, "Si 3p": 0.083}}, "structure": {"cell": {"a": 7.594, "c": 19.873}, "sites": [["Y", "6b", 0, 0, 0], ["Rh", "18e", 0.3203, 0, 0.25], ["Si", "6a", 0, 0, 0.25], ["Si", "36f", 0.0114, 0.2008, 0.1374]], "relaxed_in": "r²SCAN", "starting_structure": "a calculated one from the Alexandria database"}, "ground_state": {"method": "r²SCAN", "program": "our DFT code", "energy_above_hull_meV_per_atom": 5, "magnetic_order": "none"}, "notes_on_the_results": {"notes": ["Within 1.5 eV of the Fermi level the density of states, per eV and atom and averaged over about 0.1 eV, is highest (0.52) at +1.40 eV. Within 1.5 eV of the Fermi level it is lowest (0.050) at −0.25 eV."]}, "run_times": {"this_property": ["Our DFT code, r²SCAN single point with density of states (22 atoms, 6×6×6 k-mesh, 11×11×11 k-mesh for the density of states): 46 s on 16 vCPUs (AMD EPYC)."]}}